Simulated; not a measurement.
{"formula": "ZrO2", "space_group": "Fm-3m", "property": "the optical frequencies, with the atoms that move in each", "method": {"name": "lattice dynamics at Γ, starting from the crystal as relaxed in PBE0", "program": "our DFT code", "run_in": "PBE0", "as_run": ["Our DFT code calculated the vibrations at Γ by perturbation theory in PBE0, for the relaxed crystal."], "in_general": "The harmonic frequencies at the zone centre of the primitive cell are calculated in the ground state's own method and magnetic order, for a metal or an insulator. They leave out the longitudinal shift, anharmonicity and the rest of the zone, so they can't show that a crystal is stable. Against 15 or more crystals' measurements, r²SCAN's and HSE06's highest frequency was typically 2 or 3% off, more if soft. Our DFT code gives the force constants, or VASP the forces on displaced atoms, from which our own scripts take them. The scripts impose the crystal's symmetry and the acoustic sum rule, and find the modes.", "caveats": ["Pure ZrO₂ is cubic only when very hot. Cubic crystals measured at room temperature usually hold Y or Ca, with O vacancies. This is the pure oxide."]}, "notes": ["Our DFT code calculated the vibrations at Γ by perturbation theory in PBE0, for the relaxed crystal."], "values": {"lowest_optical_vibration_at_Γ_in_cm⁻¹": 254, "highest_vibration_at_Γ_without_the_longitudinal_shift_in_cm⁻¹": 581}, "structure": {"cell": {"a": 5.071}, "sites": [["Zr", "4a", 0, 0, 0], ["O", "8c", 0.25, 0.25, 0.25]], "relaxed_in": "PBE0", "starting_structure": "a measured one from the Crystallography Open Database"}, "notes_on_the_results": {"notes": ["Optical vibrations at Γ in cm⁻¹, each with the element that has the largest share of its kinetic energy: 254 (×3, 74% O), 581 (×3, 100% O). In a polar crystal these are the transverse frequencies.", "Each element's frequency in cm⁻¹, if one of its atoms moved in every primitive cell, all in step, with the other atoms held, as a root mean square over sites and directions: Zr 130 and O 439. That leaves out the forces between an atom and its own copies, the nearest 3.6 Å away, so an atom that moved alone could be far faster. The root mean square of all the frequencies at Γ, with the three acoustic ones as zero, is 366 cm⁻¹."]}, "run_times": {"this_calculation": ["Our DFT code, PBE0 DFPT Γ-point phonons with their ground state (3 atoms, 7×7×7 k-mesh): 27 s on 16 vCPUs (Intel Xeon)."]}}